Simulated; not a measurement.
{"formula": "GaP0.255As0.745", "space_group": "F-43m", "property": "random alloy", "of": {"alloy": "GaP1-xAsx", "x": 0.745}, "method": {"name": "r²SCAN on a special quasirandom cell of 110 atoms, at 0 K and without the entropy of mixing; the gap is HSE06's without spin–orbit coupling, self-consistent on one k-point, plus what a dense mesh adds in the end members, and with degenerate band edges averaged", "program": "The DFT code, and icet 4.0 for the arrangement", "known_error": "In our tests on 14 alloys of tetrahedral semiconductors, the gap (with spin–orbit coupling, where that was calculated) was on average 0.2 eV narrower than the measured one (mostly at low temperature); outside the nitrides the bowing was on average 0.1 eV off, and usually too small; and six alloys' interaction parameters lay on average 0.03 eV from those fitted to phase diagrams, usually above."}, "notes": ["A point with no name holds a band edge of an end member, and in the alloy may lie on a valley's slope.", "The distances are means over each shared site's 4 nearest atoms.", "Our list of phases has no other structure of this formula, so none was compared.", "Coordinates of k are in the reciprocal axes of the conventional cell."], "structure": {"cell": {"a": 5.611}, "sites": [["Ga", "4a", 0, 0, 0], [{"P": 0.255, "As": 0.745}, "4c", 0.25, 0.25, 0.25]], "relaxed_in": "r²SCAN", "starting_structure": "one between the relaxed GaP and GaAs, both begun in the structure of GaP, which is a measured one from the Crystallography Open Database"}, "values": {"band_gap_eV": 1.69, "band_gap_with_spin_orbit_eV": 1.6, "gap_type": "direct", "valence_top_at": "Γ", "conduction_bottom_at": "Γ", "gaps_to_the_conduction_edge_at_other_points_eV": {"L": 1.9, "near k = (0.85, 0, 0)": 2.03}, "bowing_at_this_x_eV": 0.14, "end_members_gaps_in_this_structure_eV": {"GaP": 2.26, "GaAs": 1.35}, "mixing_energy_meV_per_atom": 4.6, "interaction_parameter_eV_per_shared_site": 0.049, "formation_energy_eV_per_atom": -0.467, "density_g_per_cm3": 5.02, "volume_Å3_per_atom": 22.08, "volume_above_vegards_law_percent": -0.1, "mean_nearest_neighbour_distances_Å": {"Ga–P": 2.38, "Ga–As": 2.45}}, "ground_state": {"method": "r²SCAN", "program": "dft", "energy_above_hull_meV_per_atom": 5}, "notes_on_the_results": {"notes": ["The gap with spin–orbit coupling is HSE06's, less the 0.09 eV that the coupling takes from r²SCAN's gap in this cell.", "The bowing is of the gap at Γ, which is 2.80 eV in GaP and 1.35 in GaAs.", "The structure is the supercell's average, in GaP's symmetry, and the atoms lie up to 0.10 Å from its sites. A learned potential took the relaxation's first steps, and DFT finished it.", "The formation energy is relative to α-Ga, black As (not its usual form) and black P (measured enthalpies start from red P or else from white P, which lies higher)."]}, "run_times": {"this_property": ["r²SCAN single point, 6 runs (2 atoms): from 1 s (9×9×9 k-mesh) to 9 s (440 k-points) on 4 vCPUs, summing to 26 s.", "r²SCAN relaxation, 2 runs (2 atoms, 3 steps): 2 s (7×7×7 k-mesh) and 3 s (6×6×6 k-mesh) on 4 vCPUs.", "r²SCAN relaxation (110 atoms, 2×2×2 k-mesh, 4 steps): 30 min on 16 vCPUs (AMD EPYC).", "r²SCAN single point with band energies, 7 runs (2 atoms): from 1 s (6×6×6 k-mesh, bands at 13 k-points) to 5 s (8×8×8 k-mesh, bands at 96 k-points) on 4 vCPUs, summing to 19 s.", "r²SCAN single point with band energies (110 atoms, 1 k-point, bands at 8 k-points): 5.8 min on 16 vCPUs (AMD EPYC).", "The learned potential PET-MAD, relaxations of the shaken end members, with the choice of their supercell (110 atoms): 67 s on 4 vCPUs (AMD EPYC).", "HSE06 single point with band energies, 4 runs (2 atoms, bands at 4 k-points): from 13 s (6×6×6 k-mesh) to 28 s (7×7×7 k-mesh) on 16 vCPUs (AMD EPYC), summing to 85 s.", "icet and the learned potential PET-MAD, search for a special quasirandom structure, and its relaxation to start DFT from (110 atoms): 57 s on 4 vCPUs (AMD EPYC).", "r²SCAN+SOC single point with band energies, 2 runs (2 atoms, 55 k-points, bands at 4 k-points): 11 to 14 s each on 4 vCPUs (AMD EPYC).", "r²SCAN+SOC single point with band energies (110 atoms, 1 k-point, bands at 1 k-point): 37 min on 32 vCPUs (Intel Xeon).", "HSE06 single point with unfolded bands (110 atoms, 1 k-point, bands at 3 k-points): 29 min on 32 vCPUs (AMD EPYC).", "Together these used 45 vCPU-hours.", "Its runs, timed or not, include those on its pure end members."]}}